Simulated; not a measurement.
{"formula": "Cs2AgAsSe4", "space_group": "P-1", "property": "orbital make-up of the electronic states", "method": {"name": "r²SCAN+rVV10, with Löwdin's projections of the states", "program": "our DFT code", "known_error": "In our tests on 61 crystals, our DFT code and VASP agreed within 0.05 eV on a centre and 1 point on a share nine times in ten, but another choice of orbitals often changes a share by 10 to 60% of itself, and typically moves a centre by 0.1 eV, or by 0.3 for an early metal's d and 0.7 for a metal's p."}, "notes": ["Our DFT code projects the states on free atoms' orbitals, made orthogonal by Löwdin's method, and our own script averages over energy, so counts and shares are approximate.", "A shell's centre is the mean energy of the middle 80% of its filled states, over all its element's atoms, and its marks are the means around their 10% and 90% points. Its count includes its share of the bonds, so a formally empty shell has one too.", "Energies are from the valence-band top, and states are counted down to −12 eV, or −17 for Cs 5p, As 4s, As 4p and Se 4p. A shell may have gaps between its marks, so its centre is a mean and needn't be a level. Weight in a distant band can pull a mark far out, and the centre too.", "The shares of the highest filled and the lowest empty state are means over any states that are degenerate with them. Those within 0.3 eV can differ, since a flatter band nearby can outweigh that state.", "The rest of the states lies in shells that aren't named, such as most elements' outer s, or in no orbital, as between the atoms. Most metals' empty p shells aren't projected on, so their neighbours' counts and shares take in part of that weight.", "The empty d shell of Cs isn't projected on, so the other atoms' shares take in part of that weight.", "These states are calculated without spin–orbit coupling, which would split Cs 5p and Se 4p.", "The remaining notes are on the crystal's structure and ground state.", "r²SCAN+rVV10 puts Cu's and Ag's filled d levels too high, so such a compound's gap is typically 0.6 to 1.1 eV too narrow, and can close."], "structure": {"cell": {"a": 7.064, "b": 7.403, "c": 11.439, "alpha": 72.87, "beta": 74.15, "gamma": 70.07}, "sites": [["Cs", "2i", 0.239, 0.2614, 0.1035], ["Cs", "2i", 0.2565, 0.0037, 0.6982], ["Ag", "2i", 0.1295, 0.5809, 0.5801], ["As", "2i", 0.36, 0.6445, 0.2699], ["Se", "2i", 0.2302, 0.8757, 0.3946], ["Se", "2i", 0.2303, 0.7716, 0.0881], ["Se", "2i", 0.2691, 0.3577, 0.3883], ["Se", "2i", 0.2807, 0.4368, 0.7794]], "relaxed_in": "r²SCAN+rVV10", "starting_structure": "a calculated one from the Open Quantum Materials Database"}, "values": {"filled_shells": {"Cs 5p": {"electrons_per_atom": 6.0, "centre_eV": -8.06, "lower_mark_eV": -8.3, "upper_mark_eV": -7.9}, "Ag 4d": {"electrons_per_atom": 9.8, "centre_eV": -3.03, "lower_mark_eV": -3.9, "upper_mark_eV": -1.3}, "As 4s": {"electrons_per_atom": 1.5, "centre_eV": -12.36, "lower_mark_eV": -14.9, "upper_mark_eV": -8.8}, "As 4p": {"electrons_per_atom": 2.9, "centre_eV": null, "lower_mark_eV": null, "upper_mark_eV": -3.2}, "Se 4p": {"electrons_per_atom": 4.7, "centre_eV": -1.87, "lower_mark_eV": -5.0, "upper_mark_eV": -0.3}}, "shares_within_0.3_eV_of_the_valence_band_top_percent": {"Se 4p": 80, "Ag 4d": 16, "the rest": 3}, "shares_within_0.3_eV_of_the_conduction_band_bottom_percent": {"Se 4p": 65, "As 4s": 21, "Ag 4d": 2, "As 4p": 1, "the rest": 11}, "shares_of_the_highest_filled_state_percent": {"Se 4p": 80, "Ag 4d": 16, "the rest": 4}, "shares_of_the_lowest_empty_state_percent": {"Se 4p": 60, "As 4s": 19, "Ag 4d": 1, "As 4p": 1, "the rest": 19}}, "ground_state": {"method": "r²SCAN+rVV10", "program": "our DFT code", "energy_above_hull_meV_per_atom": 4, "magnetic_order": "none"}, "notes_on_the_results": {"notes": ["Part of As 4p lies far down, among the s bands, which pull its lower mark down to −12.6 eV, and can pull its centre too, which comes out at −5.86 eV, so neither is given as a value.", "The highest energy at which Cs 5p holds most of the states is −7.82 eV, and the next band begins 2.85 eV above that."]}, "run_times": {"this_property": ["Our DFT code, r²SCAN+rVV10 single point with density of states (16 atoms, 48 k-points, 432-point k-mesh for the density of states): 2.1 min on 16 vCPUs (Intel Xeon)."]}}